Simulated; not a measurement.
{"formula": "Nb4VB6", "space_group": "Cmmm", "property": "magnetic ground state among collinear orders", "method": {"name": "r²SCAN", "program": "dft", "known_error": "On metals of V to Ni other than oxides and halides in our tests, it told rightly whether a magnet has a net moment or is an antiferromagnet in 82 of 96, made strong magnets' net moments 14% too large on average, and gave moments to 13 of 22 that have no magnetic order. Its competing phases and elements may have used any of our builds. Put on one zero, their energies agreed within 0.13 meV per atom in nine of ten, but about one magnetic run in fifty ended in another state."}, "notes": ["The moments are spins alone, and a site's is that within a sphere whose radius is about 0.4 of its atom's shortest bond.", "The polarisation is averaged over about 0.1 eV.", "This is the lowest state found from six collinear starts."], "caution": "Some of these results are doubtful; see the notes after them.", "structure": {"cell": {"a": 3.122, "b": 22.594, "c": 3.263}, "sites": [["Nb", "4i", 0, 0.388, 0], ["Nb", "4j", 0, 0.1933, 0.5], ["V", "2a", 0, 0, 0], ["B", "4i", 0, 0.2726, 0], ["B", "4j", 0, 0.0783, 0.5], ["B", "4j", 0, 0.4622, 0.5]], "relaxed_in": "r²SCAN", "starting_structure": "a calculated one from the Open Quantum Materials Database"}, "values": {"magnetic_order": "ferromagnetic", "kind_of_order_is_decided_in_this_method": false, "net_moment_μB_per_formula_unit": 0.07, "magnetisation_T": 0.007, "site_moments_μB": {"V": 0.08}, "spin_polarisation_at_fermi_level_percent": 1}, "ground_state": {"method": "r²SCAN", "program": "dft", "energy_above_hull_meV_per_atom": 56}, "notes_on_the_results": {"notes": ["Its moments are too faint for the states to be ranked, so the kind of order isn't decided.", "DFT often gives a metal weak moments that the real one lacks, so this one's may not be real."]}}